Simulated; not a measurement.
{"formula": "C8H6ClN2S2", "space_group": "P2_1", "property": "relaxed structure and formation energy", "method": {"name": "r²SCAN+rVV10", "program": "dft", "known_error": "On molecular and organic crystals with hydrogen in our tests, none with a Hubbard U, it put 14 formation energies 0.1 eV per atom below their measured enthalpies, and made volumes 5% too small, on average. Its competing phases and elements may have used any of our builds. Put on one zero, their energies agreed within 0.13 meV per atom in nine of ten, but about one magnetic run in fifty ended in another state."}, "notes": ["The hull is built from a list of measured and predicted phases of these elements, in the same method. Most of those were relaxed by a learned potential and then loosely by DFT, which in a few left the potential's cell as it was.", "The formation energy leaves out zero-point energy, which matters with so much hydrogen.", "The cohesive energy is relative to free atoms, and not to free molecules.", "An organic compound can lie far above the hull and still keep, since its bonds change only over high barriers.", "The groups are judged by their atoms' distances, and leave out bonds to metals.", "A label such as C1 counts that element's sites, in the structure's order.", "The formation energy is relative to graphite, H₂ molecules, N₂ molecules, orthorhombic S₈ and Cl₂ molecules.", "Our list of phases has no other structure of this formula, so none was compared."], "caution": "Some of these results are doubtful; see the notes after them.", "structure": {"cell": {"a": 5.827, "b": 13.282, "c": 11.446, "beta": 96.37}, "sites": [["C", "2a", 0.0086, 0, 0.1611], ["C", "2a", 0.015, 0.6772, 0.1021], ["C", "2a", 0.0472, 0.2514, 0.323], ["C", "2a", 0.0556, 0.3769, 0.1581], ["C", "2a", 0.0642, 0.5727, 0.9219], ["C", "2a", 0.0661, 0.0995, 0.9875], ["C", "2a", 0.1431, 0.1733, 0.3928], ["C", "2a", 0.1543, 0.2901, 0.2293], ["C", "2a", 0.2226, 0.9535, 0.1576], ["C", "2a", 0.2759, 0.0492, 0.9846], ["C", "2a", 0.3106, 0.8791, 0.2467], ["C", "2a", 0.3543, 0.1319, 0.3709], ["C", "2a", 0.3577, 0.9791, 0.0686], ["C", "2a", 0.3615, 0.2442, 0.2074], ["C", "2a", 0.461, 0.0502, 0.4445], ["C", "2a", 0.4636, 0.1677, 0.2768], ["H", "2a", -0.0065, 0.8554, 0.9335], ["H", "2a", 0.0966, 0.9065, 0.8064], ["H", "2a", 0.0486, 0.6436, 0.1897], ["H", "2a", 0.0544, 0.1432, 0.4633], ["H", "2a", 0.0975, 0.4803, 0.7703], ["H", "2a", 0.116, 0.7838, 0.6589], ["H", "2a", 0.1165, 0.2351, 0.8915], ["H", "2a", 0.1737, 0.7127, 0.0806], ["H", "2a", 0.1834, 0.4371, 0.1564], ["H", "2a", 0.2282, 0.6103, 0.9181], ["H", "2a", 0.3742, 0.6349, 0.7416], ["H", "2a", 0.5241, 0.944, 0.0652], ["N", "2a", 0.1735, 0.8453, 0.324], ["N", "2a", 0.3261, 0.519, 0.5719], ["N", "2a", 0.3434, 0.0103, 0.5263], ["N", "2a", 0.4713, 0.347, 0.7527], ["S", "2a", 0.2245, 0.4288, 0.4864], ["S", "2a", 0.2913, 0.7626, 0.4169], ["S", "2a", 0.3835, 0.2688, 0.6499], ["S", "2a", 0.475, 0.9207, 0.6028], ["Cl", "2a", 0.4373, 0.0731, 0.8687], ["Cl", "2a", 0.4989, 0.2859, 0.0895]], "relaxed_in": "r²SCAN+rVV10", "before_relaxation": {"source": "a measured one from the Crystallography Open Database", "space_group": "P2_1", "cell": {"a": 5.937, "b": 13.407, "c": 11.573, "beta": 95.87}, "sites": [["C", "2a", 0.0122, 0, 0.1623], ["C", "2a", 0.0139, 0.6766, 0.1005], ["C", "2a", 0.0537, 0.2516, 0.3257], ["C", "2a", 0.0573, 0.3749, 0.1608], ["C", "2a", 0.0611, 0.5707, 0.9206], ["C", "2a", 0.0664, 0.0975, 0.9894], ["C", "2a", 0.1467, 0.1737, 0.3934], ["C", "2a", 0.1566, 0.29, 0.2319], ["C", "2a", 0.2243, 0.9523, 0.1597], ["C", "2a", 0.275, 0.0478, 0.9858], ["C", "2a", 0.3109, 0.8818, 0.2461], ["C", "2a", 0.3523, 0.1322, 0.3713], ["C", "2a", 0.352, 0.9798, 0.0699], ["C", "2a", 0.3587, 0.2466, 0.2115], ["C", "2a", 0.457, 0.0525, 0.4467], ["C", "2a", 0.4602, 0.1686, 0.2776], ["H", "2a", 0.004, 0.8509, 0.914], ["H", "2a", 0.061, 0.9052, 0.8007], ["H", "2a", 0.0639, 0.6449, 0.173], ["H", "2a", 0.0711, 0.1491, 0.454], ["H", "2a", 0.079, 0.4838, 0.7797], ["H", "2a", 0.0823, 0.7793, 0.6567], ["H", "2a", 0.1088, 0.2212, 0.8886], ["H", "2a", 0.1369, 0.7136, 0.0738], ["H", "2a", 0.173, 0.4234, 0.1512], ["H", "2a", 0.2004, 0.6014, 0.9161], ["H", "2a", 0.4034, 0.6414, 0.7401], ["H", "2a", 0.494, 0.9511, 0.0668], ["N", "2a", 0.1747, 0.8478, 0.3237], ["N", "2a", 0.3323, 0.5227, 0.5724], ["N", "2a", 0.342, 0.0121, 0.5244], ["N", "2a", 0.4777, 0.3482, 0.7537], ["S", "2a", 0.2324, 0.4326, 0.4858], ["S", "2a", 0.292, 0.7636, 0.4147], ["S", "2a", 0.3937, 0.2693, 0.6531], ["S", "2a", 0.4756, 0.9236, 0.6014], ["Cl", "2a", 0.4322, 0.0717, 0.8711], ["Cl", "2a", 0.4951, 0.2851, 0.0926]]}}, "values": {"formation_energy_eV_per_atom": 0.03, "energy_above_hull_meV_per_atom": 313, "cohesive_energy_eV_per_atom": 4.85, "band_gap_eV": 1.47, "gap_is_direct": true, "least_direct_gap_eV": 1.47, "density_g_per_cm3": 1.73, "volume_Å3_per_atom": 11.58, "magnetic_order": "none", "covalent_groups_of_non_metals_per_formula_unit": {"C8H6ClN2S2": 1}, "dimensions_of_bonding": 0, "is_polar": true, "nearest_neighbours_Å": {"C–H": 1.08, "C–N": 1.33, "C–C": 1.38, "N–S": 1.61, "C–Cl": 1.73}, "neighbours": {"C1, C3, C5, C7, C13 and C16": "1 H at 1.08 to 1.09 Å and 2 C at 1.38 to 1.40 Å (C–C–C 119 to 122°)", "C2 and C4": "3 H at 1.09 to 1.10 Å and 1 C at 1.49 Å", "C6, C8, C9 and C12": "3 C at 1.39 to 1.49 Å", "C10 and C14": "2 C at 1.38 to 1.40 Å (123° apart) and 1 Cl at 1.73 to 1.74 Å", "C11 and C15": "2 N at 1.33 to 1.34 Å and 1 C at 1.47 Å", "H1, H2, H3, H4, H5, H6, H7, H8, H9, H10, H11 and H12": "1 C at 1.08 to 1.10 Å", "N1, N2, N3 and N4": "1 C at 1.33 to 1.34 Å and 1 S at 1.61 to 1.63 Å (C–N–S 115 to 116°)", "S1, S2, S3 and S4": "1 N at 1.61 to 1.63 Å and 1 S at 2.12 to 2.13 Å (N–S–S 94°)", "Cl1 and Cl2": "1 C at 1.73 to 1.74 Å"}, "lowest_mixture_of_other_formulas": [{"formula": "C", "share_of_atoms": 0.421}, {"formula": "NH4Cl", "space_group": "P-43m", "share_of_atoms": 0.316, "formation_energy_eV_per_atom": -0.706, "structure_is_from": "the Materials Project"}, {"formula": "(NH4)2S5", "space_group": "P2_1/c", "share_of_atoms": 0.197, "formation_energy_eV_per_atom": -0.3, "structure_is_from": "the Materials Project"}, {"formula": "S", "share_of_atoms": 0.04}, {"formula": "N2", "space_group": "P4_2/mnm", "share_of_atoms": 0.026, "formation_energy_eV_per_atom": -0.047, "structure_is_from": "the Materials Project"}], "energy_above_that_mixture_meV_per_atom": 313}, "measured": ["Measured at 150 K: a = 5.937 Å, b = 13.407 Å, c = 11.573 Å and β = 95.87° (Cole et al., Acta Crystallographica E, 2011; COD 2231412). The relaxed volume is 3.9% smaller. In the measured cell, the relaxed fractional coordinates put every atom but H within 0.07 Å of its measured place, and every H within 0.25 Å. A measured place of H is often rough, above all where it was found with X-rays, which hardly see H and put it too near the atom that it is bonded to. One C atom's nearest C in the measured crystal lies at 1.43 Å, and in the relaxed one those two lie 1.47 Å apart. Either the calculation or the measurement may be at fault, since published coordinates are often much less sure than the cell."], "notes_on_the_results": {"notes": ["DFT reaches this structure both by itself and after a learned potential has taken the relaxation's first steps. No distortion of lower symmetry was looked for, except any that an order of spins or orbitals brings, so the crystal may be unstable against one.", "The strongest bonds, judged by their lengths, form separate C₈H₆N₂S₂Cl groups, and the shortest contact between those is H–H at 2.30 Å. Between atoms other than H it is S–S at 2.91 Å.", "No moments survive from a start with parallel spins.", "The band gap is direct, at the zone-boundary point k = (0.5, 0, −0.5). The valence bands are as high at the zone-boundary point k = (0, 0, 0.5), to within 0.01 eV. Here k is in the reciprocal axes of the conventional cell.", "In our tests on crystals of molecules, so narrow a gap in r²SCAN+rVV10 was typically 25 to 40% narrower than HSE06's, which may itself be too narrow."]}, "run_times": {"relaxation_and_ground_state": ["The learned potential PET-MAD, first guess at the structure, which DFT may not use (76 atoms): 57 s on 4 vCPUs (AMD EPYC).", "r²SCAN+rVV10 single point, 2 runs (76 atoms, 12 k-points, spin-polarised): 38 to 59 s each on 16 vCPUs (Intel Xeon).", "r²SCAN+rVV10 relaxation, 4 runs (76 atoms): from 10 s (12 k-points, 2 steps) to 85 s (48 k-points, 2 steps) on 16 vCPUs, summing to 3.1 min.", "r²SCAN+rVV10 single point with band energies, 2 runs (76 atoms, 12 k-points): 55 s (bands at 30 k-points) and 74 s (bands at 63 k-points) on 16 vCPUs (Intel Xeon).", "Together these used 1.9 vCPU-hours."]}}